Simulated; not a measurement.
{"kind": "the pinning of a ferroelectric domain wall by a point defect", "material": "Hf₀.₅Zr₀.₅O₂ (ordered, in planes that alternate along c)", "phase": "the polar orthorhombic phase (Pca2₁), with its long axis a, its polar and spacer layers of oxygen stacked along b, and its polar axis c. Its non-polar parent is taken as the cubic fluorite", "condition": "a bulk crystal strained across its polar axis, by −2% in both directions, with c relaxed, as in a film", "wall": "180° wall on (010), with the tetragonal pattern kept and the polar layers in register", "domains": "B is A under the operation (−a,b,−c) about a cation's site of the cubic fluorite. The tetragonal pattern is the oxygen columns' alternating shift along a.", "route": "As the wall moves, each oxygen stays within its own tetrahedron of cations.", "defect": "Y in place of Hf, with a charge of −1", "site": "at (0, 0, 0) of the non-polar parent's cell", "method": "Plane-wave PAW DFT at 0 K, with no applied field and no zero-point energy, in our DFT code, whose builds are named with the runs below. The main method is r²SCAN+rVV10, on whose forces the structures were relaxed. The periodic cell has 264 sites and two walls, and is 54 Å long. Its vectors are held at the clean cell's, midway through a step. The defect repeats every 7.3 Å along the wall, one to 53 Å², and every energy is for that area. A uniform background balances its charge, with no correction. Its images make a charged sheet, whose field can attract a wall that is more polarisable than a domain. One wall was put at 4 places, 4.9 Å apart. At each, the defect began on its own site, wherever the switching had carried that, and its diffusion wasn't searched. Deep in a domain the defect lies 13.6 Å or more from either wall. Each time DFT relaxed it, the learned potential PET-MAD then relaxed 11 shaken copies, and DFT tried the lowest other forms that it found, and those from the wall's other places, if any. PET-MAD also relaxed up to 8 starts each time with one nearby oxygen moved by about 1 Å. DFT tried up to three low forms from those, and any like forms from the other places, short of a hop, which lowered none of the structures. A wall's stated distance leaves out any slide or lean of under a fifth of a step. At its lowest place, the host's moves and any empty site count from a clean cell whose wall lies only about there, which can shift them by 0.1 Å or more. A climbing elastic band joins each place to the next. It began on the clean wall's path, and on another too where PET-MAD found a lower one from other orders of the moving rows. The values in r²SCAN, PBEsol, LDA and HSE06 are single points on the main method's structures, stretched to each one's own lattice, which tend to agree better than separate relaxations would. At this wall the LDA can favour the form halfway through a step, where it usually has no point. So its barriers, which count from a band's ends, can lie far under its highest climbs, as they did by 21 to 69% in three alloys that are rich in Zr. Our DFT code's energies are on a shifted 2×2×1 k-mesh, at a cutoff of 540 eV (510 in HSE06). Its search for lower electronic states was on for each of those points, which were closed shells, without spin.", "numerical_checks": "For 55 cases in AlN, GaN and ZnO, a cell of 1.5 or 2 times the area, with longer columns, changed 54 bindings by 0.012 eV on average (7% of their mean size, and 0.15 eV at most, though some under 0.04 eV rose by half or more), and one by 0.22 eV, or 46% (GaN's N vacancy with a charge of +3, which took another form in the wider cell). But the barrier through the defect, less the clean wall's, fell in 46 of the 47 that have one, on average by about 100% of its mean size, and in nine enough to change its sign. For three defects in PbTiO₃, at 2.25 times the area, those two changes were 27% and 87%. For six at HfO₂'s Pbca wall, at twice the area, they were 7% and 104%, and for a charged vacancy the second changed sign. At another of HfO₂'s (010) walls three bindings fell by 8 to 38%, most for a charged vacancy that had held the wall partway through a step. So barriers, and such bindings, hold only for the cell that is named. Other walls of fluorites, and the niobates, hadn't been compared so. In 16 cases VASP's bindings on the same structures differed by 4% on average. Three times as many shaken copies changed none of 15 defects in AlN, HfO₂ and PbTiO₃ by over 1 meV, but shakes can miss a lower form altogether. Only fluorites can have had such starts, and the method says if they did. ", "series": ["The 180° wall on (010), with the tetragonal pattern kept and the polar layers in register, moving so that each oxygen stays within its own tetrahedron of cations, in Hf₀.₅Zr₀.₅O₂ (ordered, in planes that alternate along c), a bulk crystal strained across its polar axis, by −2% in both directions, with c relaxed, as in a film, with a defect at (0, 0, 0) of the non-polar parent's cell, in a supercell of 264 sites, changing the defect", "The 180° wall on (010), with the tetragonal pattern kept and the polar layers in register, moving so that each oxygen stays within its own tetrahedron of cations, in Hf₀.₅Zr₀.₅O₂ (ordered, in planes that alternate along c), with Y in place of Hf, with a charge of −1, at (0, 0, 0) of the non-polar parent's cell, changing the biaxial strain"], "lab_check": "No measured wall energy, barrier or binding energy was found for HfO₂ or ZrO₂, so these values are unchecked. Of the first twelve 180° walls calculated in Hf₀.₅Zr₀.₅O₂, the main method's lowest is the one that is locally Pbca, which is the one that has been imaged (PMC8814215). That is a weak test, since earlier calculations agree. A preprint's line scans find more La at two of HfO₂'s walls than in the domains (arXiv:2603.15041), and our mark, set beforehand, was that La paired with a vacancy binds by over 0.05 eV at more than half of the walls. It does so at four of the six that were calculated, one of them by only 0.07 eV, and the other two give no binding, since the vacancy hops. That too is weak, as it tests only a sign, and our rule for telling a hop was settled after those runs.", "doubts": ["Some of these results are doubtful; see the notes after them."], "frame": "The wall lies in the xy plane, with the domain A above it and B below, and a step moves it upwards, so that B grows. From the non-polar parent, A's cations are shifted against its anions towards +x, and B's towards −x, and at a 90° wall both towards +z as well. A row is a line of atoms along x.", "meanings": "The binding energy is how far the lowest of the wall's places lies below the defect deep in the domain that it prefers. It's about zero or negative for a defect that repels the wall. The highest climb is the largest rise from any place to a later one as the wall passes, where steps beyond those calculated are taken to have the clean barrier.", "binding_energy_eV": {"r²SCAN+rVV10": 0.341, "r²SCAN": 0.323, "PBEsol": 0.323, "LDA": 0.361, "HSE06": 0.324}, "energy_deep_in_B_less_that_deep_in_A_eV": {"r²SCAN+rVV10": -0.012, "r²SCAN": -0.018, "PBEsol": -0.007, "LDA": 0.007, "HSE06": -0.015}, "clean_wall's_barrier_eV": {"r²SCAN+rVV10": 0.115, "r²SCAN": 0.076, "PBEsol": 0.129, "LDA": 0.204, "HSE06": 0.096}, "barrier_of_the_step_through_the_defect_upwards_and_downwards_eV": {"r²SCAN+rVV10": [0.322, 0.059], "r²SCAN": [0.324, 0.086], "PBEsol": [0.292, 0.039], "HSE06": [0.29, 0.041]}, "highest_climb_to_pass_the_defect_upwards_and_downwards_eV": {"r²SCAN+rVV10": [0.463, 0.563], "r²SCAN": [0.423, 0.532], "PBEsol": [0.452, 0.526], "LDA": [0.572, 0.565], "HSE06": [0.433, 0.501]}, "as_the_wall_passes": {"states": ["defect deep in A", "wall 7.9 Å below the defect", "top of band 1", "wall 1.2 Å below the defect", "top of band 2", "wall 3.7 Å above the defect", "top of band 3", "wall 8.6 Å above the defect", "defect deep in B"], "energies_eV": {"r²SCAN+rVV10": [0.0, 0.025, 0.211, -0.352, -0.03, -0.089, 0.11, -0.032, -0.012], "r²SCAN": [0.0, -0.025, 0.19, -0.342, -0.017, -0.103, 0.081, -0.04, -0.018], "PBEsol": [0.0, 0.048, 0.196, -0.33, -0.038, -0.078, 0.12, -0.026, -0.007], "LDA": [0.0, 0.158, 0.199, -0.361, -0.113, -0.062, 0.159, -0.009, 0.007], "HSE06": [0.0, 0.013, 0.162, -0.339, -0.049, -0.09, 0.094, -0.033, -0.015]}}, "in_r²SCAN+rVV10": {"clean_wall_energy_mJ_per_m2": 432, "single_domain": {"lattice_Å": {"a": 5.146, "b": 4.938, "c": 5.132}, "tensile_stress_GPa": {"a": -10.6, "b": -10.0, "c": 0.0}, "change_of_polarisation_as_the_wall_passes_by_Berry_phases_µC_per_cm2": 120.7}, "deep_in_A": {"Y in place of Hf": {"distances_to_the_nearest_counter_ions_Å": [2.14, 2.2, 2.22, 2.28, 2.3, 2.3, 2.31, 3.19], "Bader_charge": 2.24}, "furthest_move_of_a_host_atom": "O, by 0.20 Å"}, "deep_in_B": {"Y in place of Hf": {"distances_to_the_nearest_counter_ions_Å": [2.14, 2.2, 2.22, 2.28, 2.29, 2.29, 2.31, 3.19], "Bader_charge": 2.24}, "furthest_move_of_a_host_atom": "O, by 0.19 Å"}, "at_the_lowest_of_the_wall's_places": {"Y in place of Hf": {"distances_to_the_nearest_counter_ions_Å": [2.19, 2.23, 2.24, 2.25, 2.33, 2.35, 2.4, 2.4], "Bader_charge": 2.25}, "furthest_move_of_a_host_atom": "O, by 0.19 Å"}}, "from_the_last_filled_level_to_the_first_empty_one_on_the_k-mesh_deep_in_A_deep_in_B_and_at_the_lowest_place_eV": {"about": "The charged sheet bends the bands across this cell, which can narrow these by 1 eV or more, and in a squat cell its images can widen them. So they're neither the crystal's gap nor a lone defect's level.", "r²SCAN+rVV10": [4.14, 4.09, 3.98], "HSE06": [5.2, 5.14, 5.02], "with_the_walls_and_no_defect": {"r²SCAN+rVV10": 4.47, "HSE06": 5.59}}, "structure_in_r²SCAN+rVV10": {"about": "The atoms within 3.9 Å of the defect at the lowest of the wall's places, in Å from it.", "atoms": ["Y 0.000 0.000 0.000", "O -1.380 -1.206 1.196", "O -1.364 1.148 -1.337", "O 1.390 -1.181 -1.302", "O 1.254 1.207 1.421", "O 1.286 -1.541 1.192", "O 1.296 1.474 -1.293", "O -1.399 1.399 1.358", "O -1.287 -1.572 -1.282", "Zr 2.477 -0.154 2.412", "Hf -0.077 -2.505 2.395", "Hf -0.009 2.537 -2.468", "O 0.653 -0.758 3.417", "Zr 2.565 -0.014 -2.472", "Zr -2.574 -0.040 -2.471", "Hf -0.077 2.649 2.402", "Hf 0.013 -2.610 -2.459", "Zr -2.546 2.531 -0.023", "Zr -2.662 -0.160 2.410", "Zr 2.579 2.514 0.028", "Zr -2.552 -2.632 0.028", "Zr 2.585 -2.615 -0.023"]}, "notes_on_the_results": {"doubts": ["At 1 of its places the flat wall was no minimum, and all or part of it moved with no barrier."]}, "run_times": ["r²SCAN+rVV10 relaxation of the unit cell in our DFT code, with starts or steps proposed by the learned potential PET-MAD, and its Berry phases, 2 runs (12 atoms): 55 to 97 s each on 8 vCPUs (AMD EPYC).", "r²SCAN+rVV10 relaxations and elastic bands of a clean wall in our DFT code, with starts or steps proposed by the learned potential PET-MAD and a rough term for long-range fields (132 atoms): 8,440 s on 16 vCPUs (Intel Xeon).", "r²SCAN+rVV10 single points in our DFT code, with a search for lower electronic states, 3 runs (132 to 264 atoms): 1,267 to 5,471 s each on 16 vCPUs (AMD EPYC, AMD EPYC 9755).", "r²SCAN+rVV10 relaxations and elastic bands of the clean wall in the defect's cell, in our DFT code, with starts or steps proposed by the learned potential PET-MAD (264 atoms): 3,837 s on 32 vCPUs (AMD EPYC).", "r²SCAN+rVV10 relaxations of the defect with the wall at one place, in our DFT code, with starts or steps proposed by the learned potential PET-MAD, 6 runs (264 atoms): 398 to 1,330 s each on 16 vCPUs (AMD EPYC, Intel Xeon).", "r²SCAN+rVV10 relaxations in our DFT code, where the defect's forms at the wall's places differed, from each other's: 7 s on 16 vCPUs (Intel Xeon).", "a search by the learned potential PET-MAD for forms of the defect with one anion moved far, and r²SCAN+rVV10 relaxations in our DFT code of any low ones, 6 runs: 16 to 149 s each on 16 vCPUs (AMD EPYC, Intel Xeon).", "r²SCAN+rVV10 elastic bands of one step of the wall, in our DFT code, with starts or steps proposed by the learned potential PET-MAD, 3 runs (264 atoms): 4,125 to 6,695 s each on 16 vCPUs (AMD EPYC).", "r²SCAN relaxation of the unit cell in our DFT code, with starts or steps proposed by the learned potential PET-MAD, and its Berry phases, 2 runs (12 atoms): 61 to 68 s each on 8 vCPUs (AMD EPYC).", "r²SCAN single points in our DFT code, with a search for lower electronic states, 2 runs (264 atoms): 1,725 to 5,383 s each on 16 vCPUs (AMD EPYC, Intel Xeon 6975P-C).", "PBEsol relaxation of the unit cell in our DFT code, with starts or steps proposed by the learned potential PET-MAD, and its Berry phases, 2 runs (12 atoms): 62 to 100 s each on 8 vCPUs (AMD EPYC).", "PBEsol single points in our DFT code, with a search for lower electronic states, 2 runs (264 atoms): 1,030 to 1,419 s each on 16 vCPUs (AMD EPYC 9755, Intel Xeon).", "LDA relaxation of the unit cell in our DFT code, with starts or steps proposed by the learned potential PET-MAD, and its Berry phases, 2 runs (12 atoms): 55 to 111 s each on 8 vCPUs (AMD EPYC).", "LDA single points in our DFT code, with a search for lower electronic states, 2 runs (264 atoms): 473 to 1,234 s each on 16 vCPUs (AMD EPYC, AMD EPYC 9755).", "HSE06 relaxation of the unit cell in our DFT code, with starts or steps proposed by the learned potential PET-MAD, 2 runs (12 atoms): 60 to 75 s each on 8 vCPUs (AMD EPYC).", "HSE06 single points in our DFT code, with a search for lower electronic states, 2 runs (264 atoms): 218 to 380 s each on one H100."]}